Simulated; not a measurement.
{"formula": "Ba4Zn3", "space_group": "I4/mmm", "property": "orbital make-up of the electronic states", "method": {"name": "r²SCAN+rVV10, with Löwdin's projections of the states", "program": "our DFT code", "known_error": "In our tests on 61 crystals, our DFT code and VASP agreed within 0.05 eV on a centre and 1 point on a share nine times in ten, but another choice of orbitals often changes a share by 10 to 60% of itself, and typically moves a centre by 0.1 eV, or by 0.3 for an early metal's d and 0.7 for a metal's p."}, "notes": ["Our DFT code projects the states on free atoms' orbitals, made orthogonal by Löwdin's method, and our own script averages over energy, so counts and shares are approximate.", "A shell's centre is the mean energy of the middle 80% of its filled states, over all its element's atoms, and its marks are the means around their 10% and 90% points. Its count includes its share of the bonds, so a formally empty shell has one too.", "In our tests against measurement (in arXiv:1505.05245 and arXiv:2007.11150), r²SCAN put the d states of Zn and Cd 1.6 to 3.2 eV too high.", "Energies are from the Fermi level, and states are counted down to −17 eV. A shell may have gaps between its marks, so its centre is a mean and needn't be a level. Weight in a distant band can pull a mark far out, and the centre too.", "Densities of states are of both spins, and are converged to about 5%, except beside narrow peaks and in dips. Those at the Fermi level are averaged over about 0.1 eV, so beside a steep edge they take in its tail.", "The rest of the states lies in shells that aren't named, such as most elements' outer s, or in no orbital, as between the atoms. Most metals' empty p shells aren't projected on, so their neighbours' counts and shares take in part of that weight.", "The empty d shell of Ba is projected on for the shares, and not for the counts.", "The d shell of Ba is wide enough to take in part of the neighbours' states, so its weight at the Fermi level can be too high.", "These states are calculated without spin–orbit coupling, which would split Ba 5p."], "caution": "The crystal's structure or ground state is in some doubt; see the notes after the results.", "values": {"filled_shells": {"Ba 5p": {"electrons_per_atom": 6.0, "centre_eV": -14.34, "lower_mark_eV": -14.6, "upper_mark_eV": -14.1}, "Zn 3d": {"electrons_per_atom": 10.0, "centre_eV": -7.29, "lower_mark_eV": -7.5, "upper_mark_eV": -7.1}}, "states_at_the_fermi_level_per_eV_per_atom": 0.66, "mean_states_per_eV_per_atom_in_ranges_from_the_fermi_level": {"−1.5 to 0 eV": 0.74, "−0.3 to 0 eV": 0.73, "0 to 0.3 eV": 0.63, "0 to 1.5 eV": 1.01}, "shares_at_the_fermi_level_percent": {"Ba 5d": 71, "the rest": 29}, "states_at_the_fermi_level_per_eV_per_atom_of_its_element": {"Ba 5d": 0.82, "Zn 3d": 0.005}}, "structure": {"cell": {"a": 4.09, "c": 32.38}, "sites": [["Ba", "4e", 0, 0, 0.1743], ["Ba", "4e", 0, 0, 0.4415], ["Zn", "2a", 0, 0, 0], ["Zn", "4e", 0, 0, 0.2727]], "relaxed_in": "r²SCAN+rVV10", "starting_structure": "a calculated one from the Alexandria database"}, "ground_state": {"method": "r²SCAN+rVV10", "program": "our DFT code", "energy_above_hull_meV_per_atom": 93, "magnetic_order": "none"}, "notes_on_the_results": {"notes": ["Within 1.5 eV of the Fermi level the density of states, per eV and atom and averaged over about 0.1 eV, is highest (1.31) at +1.25 eV. Within 1.5 eV of the Fermi level it is lowest (0.23) at the lower end of that range.", "The remaining notes are on the crystal's structure and ground state.", "Another structure of this formula, one from Alexandria in space group R-3m, lies 33 meV per atom below the crystal."]}, "run_times": {"this_property": ["Our DFT code, r²SCAN+rVV10 single point with density of states, 2 runs (7 atoms, 9×9×9 k-mesh, 16×16×16 k-mesh for the density of states): 36 to 69 s each on 16 vCPUs (Intel Xeon).", "Of these, the runs added for the analysis of the shells (methods run: r²SCAN+rVV10) used 9.6 vCPU-minutes.", "Of these, the runs added for the analysis of the Fermi level (methods run: r²SCAN+rVV10) used 18 vCPU-minutes.", "A calculation may also rest on runs that weren't added for it."]}}